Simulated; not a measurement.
{"formula": "Co3Sb4O6F6", "space_group": "R3", "property": "Bader charges", "method": {"name": "r²SCAN+U (U = 2.3 eV on Co), with Bader's analysis of the density", "program": "our DFT code", "known_error": "In our tests on over 100 crystals, our DFT code's and VASP's mean charges of an element differed by 0.01 e in the median, and by about 0.3 e at most, in perchlorates, where our DFT code's match a calculation with all the electrons."}, "notes": ["A Bader charge is not an oxidation state: in a salt it's usually smaller, and in an alloy it also counts how the atoms share the space.", "Our own script averages the atoms' charges, and gives any maximum of the density on a bond between two like atoms of a non-metal or metalloid to those atoms.", "The values leave out spin–orbit coupling.", "The remaining notes are on the crystal's structure and ground state.", "In our tests on oxides, the gap in r²SCAN with a U missed measured ones by 0.5 eV on average, and was about as often too wide as too narrow.", "r²SCAN+U can choose the wrong magnetic order, or give one to a crystal that really has none.", "With a U, an order of the d orbitals can distort a crystal far more than it really does."], "structure": {"cell": {"a": 11.526, "c": 7.124}, "sites": [["Co", "9b", 0.0004, 0.5031, 0], ["Sb", "3a", 0, 0, 0.3226], ["Sb", "9b", 0.0954, 0.2143, 0.8966], ["O", "9b", 0.0667, 0.1656, 0.1687], ["O", "9b", 0.1666, 0.0928, 0.8365], ["F", "9b", 0.0161, 0.2551, 0.5331], ["F", "9b", 0.0935, 0.6853, 0.1307]], "relaxed_in": "r²SCAN+U (U = 2.3 eV on Co)", "starting_structure": "a measured one from the Crystallography Open Database"}, "values": {"mean_charges_e": {"Co": 1.51, "Sb": 2.06, "O": -1.31, "F": -0.82}, "mean_basin_volumes_Å3": {"Co": 9.0, "Sb": 19.9, "O": 14.0, "F": 13.8}}, "ground_state": {"method": "r²SCAN+U", "program": "our DFT code", "energy_above_hull_meV_per_atom": 0, "magnetic_order": "antiferromagnetic"}, "notes_on_the_results": {"notes": ["The remaining notes are on the crystal's structure and ground state.", "The crystal's relaxation began in space group I-43m with 19 atoms in the primitive cell, and didn't keep that symmetry."]}, "run_times": {"this_property": ["Our DFT code, r²SCAN+U single point with Bader charges (38 atoms, 81 k-points, spin-polarised): 2.0 min on 16 vCPUs (AMD EPYC)."]}}